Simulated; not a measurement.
{"formula": "C10H32CoN6O16S2", "space_group": "P-1", "property": "relaxed structure and formation energy", "method": {"name": "r²SCAN+U+rVV10 (U = 2.3 eV on Co)", "program": "dft", "known_error": "On molecular and organic crystals with hydrogen in our tests, none with a Hubbard U, it put 14 formation energies 0.1 eV per atom below their measured enthalpies, and made volumes 5% too small, on average. Its competing phases and elements may have used any of our builds. Put on one zero, their energies agreed within 0.13 meV per atom in nine of ten, but about one magnetic run in fifty ended in another state."}, "notes": ["The hull is built from a list of measured and predicted phases of these elements, in the same method. Most of those were relaxed by a learned potential and then loosely by DFT, which in a few left the potential's cell as it was.", "The energies of the metals with a U, and of O₂, F₂ and Cl₂, each have a shift that is fitted to measured formation enthalpies.", "The formation energy leaves out zero-point energy, which matters with so much hydrogen, and in our tests those of compounds rich in N–H bonds lay 0.06 to 0.19 eV per atom below their measured enthalpies.", "An organic compound can lie far above the hull and still keep, since its bonds change only over high barriers.", "The groups are judged by their atoms' distances, and leave out bonds to metals.", "A label such as N1 counts that element's sites, in the structure's order.", "Our list of phases has no other structure of this formula, so none was compared.", "In our tests on oxides, the gap in r²SCAN with a U missed measured ones by 0.5 eV on average, and was about as often too wide as too narrow.", "r²SCAN+U+rVV10 can choose the wrong magnetic order, or give one to a crystal that really has none."], "caution": "Some of these results are doubtful; see the notes after them.", "values": {"formation_energy_eV_per_atom": -0.734, "energy_above_hull_meV_per_atom": 99, "band_gap_eV": 2.67, "gap_is_direct": true, "least_direct_gap_eV": 2.67, "density_g_per_cm3": 1.75, "volume_Å3_per_atom": 8.7, "magnetic_order": "ferromagnetic", "kind_of_order_is_decided_in_this_method": false, "net_moment_μB_per_formula_unit": 3.0, "covalent_groups_of_non_metals_per_formula_unit": {"C5H8N3": 2, "H2O": 8, "SO4": 2}, "dimensions_of_bonding": 0, "is_polar": false, "nearest_neighbours_Å": {"H–O": 0.98, "N–H": 1.02, "H–C": 1.08, "N–C": 1.32, "O–S": 1.48, "Co–O": 2.07}, "neighbours": {"N1": "1 H at 1.04 Å and 2 C at 1.35 and 1.37 Å (C–N–C 121°)", "N2": "2 H at 1.02 and 1.03 Å (120° apart) and 1 C at 1.32 Å", "N3": "2 C at 1.33 and 1.34 Å (119° apart)", "H1, H4, H7 and H15": "1 O at 0.98 Å, facing 1 O at 1.71 to 1.75 Å (O–H···O 171 to 176°)", "H2 and H6": "1 N at 1.03 to 1.04 Å, facing 1 O at 1.69 to 1.73 Å (N–H···O 175 to 180°)", "H3, H10, H13 and H14": "1 O at 0.98 Å, facing 1 O at 1.79 to 1.83 Å (O–H···O 158 to 177°)", "H5, H8, H11, H12 and H16": "1 C at 1.08 to 1.09 Å", "H9": "1 N at 1.02 Å, facing 1 O at 1.85 Å (N–H···O 169°)", "Co": "6 O (2 at 2.07, 2 at 2.08 and 2 at 2.12 Å) [CoO₆ octahedron, angles 85 to 95°]", "C1": "1 H at 1.08 Å and 2 C at 1.37 and 1.41 Å (C–C–C 117°)", "C2": "3 N (1 at 1.32, 1 at 1.34 and 1 at 1.37 Å)", "C3": "1 N at 1.33 Å and 2 C at 1.41 and 1.48 Å", "C4": "1 H at 1.08 Å, 1 N at 1.35 Å and 1 C at 1.37 Å (N–C–C 120°)", "C5": "3 H at 1.09 Å and 1 C at 1.48 Å", "O1, O3 and O4": "2 H at 0.98 Å (105 to 108° apart) and 1 Co at 2.07 to 2.12 Å", "O2, O5, O7 and O8": "1 S at 1.48 to 1.49 Å", "O6": "2 H at 0.98 Å (105° apart)", "S": "4 O (3 at 1.48 and 1 at 1.49 Å)"}, "lowest_mixture_of_other_formulas": [{"formula": "(NH4)4(CO3)(HCO3)2·H2O", "space_group": "Fmm2", "share_of_atoms": 0.828, "formation_energy_eV_per_atom": -0.93, "structure_is_from": "the Materials Project"}, {"formula": "C", "share_of_atoms": 0.082}, {"formula": "CoS2", "space_group": "Pa-3", "share_of_atoms": 0.045, "formation_energy_eV_per_atom": -0.317, "structure_is_from": "the Materials Project"}, {"formula": "H2O", "space_group": "R-3", "share_of_atoms": 0.045, "formation_energy_eV_per_atom": -1.085, "structure_is_from": "the Materials Project"}], "energy_above_that_mixture_meV_per_atom": 99}, "structure": {"cell": {"a": 6.376, "b": 7.64, "c": 12.722, "alpha": 81.19, "beta": 80.66, "gamma": 73.54}, "sites": [["N", "2i", 0.1336, 0.6968, 0.5309], ["N", "2i", 0.1505, 0.4046, 0.3651], ["N", "2i", 0.2259, 0.2066, 0.5185], ["H", "2i", 0.0409, 0.6995, 0.1365], ["H", "2i", 0.0427, 0.4785, 0.3126], ["H", "2i", 0.1097, 0.7289, 0.8792], ["H", "2i", 0.1462, 0.2247, 0.0968], ["H", "2i", 0.1278, 0.9743, 0.3011], ["H", "2i", 0.2414, 0.6218, 0.5853], ["H", "2i", 0.258, 0.7618, 0.1342], ["H", "2i", 0.2514, 0.8978, 0.7331], ["H", "2i", 0.3083, 0.4163, 0.3544], ["H", "2i", 0.3466, 0.4063, -0.0099], ["H", "2i", 0.3853, 0.7846, 0.4347], ["H", "2i", 0.3962, 0.0694, 0.7061], ["H", "2i", 0.385, 0.0879, 0.8892], ["H", "2i", 0.4326, 0.3846, 0.0997], ["H", "2i", 0.4388, 0.8821, 0.9435], ["H", "2i", 0.453, 0.9013, 0.6176], ["Co", "1a", 0, 0, 0], ["C", "2i", 0.0704, 0.8957, 0.3725], ["C", "2i", 0.083, 0.3049, 0.4514], ["C", "2i", 0.1532, 0.1044, 0.6034], ["C", "2i", 0.2109, 0.7936, 0.4431], ["C", "2i", 0.3215, 0.9849, 0.6698], ["O", "2i", 0.0225, 0.168, 0.1139], ["O", "2i", 0.14, 0.3978, 0.7759], ["O", "2i", 0.1463, 0.7582, 0.0905], ["O", "2i", 0.3204, 0.996, 0.934], ["O", "2i", 0.3522, 0.5438, 0.8593], ["O", "2i", 0.3619, 0.3258, 0.0577], ["O", "2i", 0.4316, 0.5123, 0.6686], ["O", "2i", 0.481, 0.7562, 0.1998], ["S", "2i", 0.3609, 0.424, 0.7756]], "relaxed_in": "r²SCAN+U+rVV10 (U = 2.3 eV on Co)", "before_relaxation": {"source": "a measured one from the Crystallography Open Database", "space_group": "P-1", "cell": {"a": 6.412, "b": 7.775, "c": 13.042, "alpha": 80.14, "beta": 80.41, "gamma": 73.23}, "sites": [["N", "2i", 0.1332, 0.6927, 0.5346], ["N", "2i", 0.1541, 0.4043, 0.3649], ["N", "2i", 0.2238, 0.2087, 0.5172], ["H", "2i", 0.0513, 0.7134, 0.1317], ["H", "2i", 0.063, 0.4709, 0.3175], ["H", "2i", 0.0975, 0.7462, 0.8807], ["H", "2i", 0.1304, 0.208, 0.0967], ["H", "2i", 0.1307, 0.9555, 0.3155], ["H", "2i", 0.2214, 0.6283, 0.5837], ["H", "2i", 0.2384, 0.7644, 0.1331], ["H", "2i", 0.2381, 0.9193, 0.7254], ["H", "2i", 0.2953, 0.4116, 0.3557], ["H", "2i", 0.3513, 0.3994, 0.0009], ["H", "2i", 0.3655, 0.784, 0.4361], ["H", "2i", 0.3681, 0.0719, 0.704], ["H", "2i", 0.3747, 0.0745, 0.8939], ["H", "2i", 0.4119, 0.3803, 0.0939], ["H", "2i", 0.4239, 0.9035, 0.9408], ["H", "2i", 0.4299, 0.9166, 0.6294], ["Co", "1a", 0, 0, 0], ["C", "2i", 0.0775, 0.8885, 0.3771], ["C", "2i", 0.0824, 0.3067, 0.4494], ["C", "2i", 0.1461, 0.1103, 0.6012], ["C", "2i", 0.2141, 0.7877, 0.4477], ["C", "2i", 0.3096, 0.9946, 0.671], ["O", "2i", 0.017, 0.1709, 0.1064], ["O", "2i", 0.1342, 0.4096, 0.779], ["O", "2i", 0.1387, 0.7707, 0.0971], ["O", "2i", 0.3198, 0.9978, 0.9341], ["O", "2i", 0.3558, 0.5448, 0.8566], ["O", "2i", 0.3608, 0.3276, 0.057], ["O", "2i", 0.4265, 0.5158, 0.671], ["O", "2i", 0.4892, 0.7504, 0.1995], ["S", "2i", 0.3569, 0.4294, 0.7768]]}}, "measured": ["Measured at 100 K: a = 6.412 Å, b = 7.775 Å, c = 13.042 Å, α = 80.14°, β = 80.41° and γ = 73.23° (Mirzaei et al., Acta Crystallographica E, 2013; COD 2237331). The relaxed volume is 4.3% smaller. In the measured cell, the relaxed fractional coordinates put every atom but H within 0.14 Å of its measured place, and every H within 0.22 Å. A measured place of H is often rough, above all where it was found with X-rays, which hardly see H and put it too near the atom that it is bonded to."], "notes_on_the_results": {"notes": ["DFT reaches this structure both by itself and after a learned potential has taken the relaxation's first steps. No distortion of lower symmetry was looked for, except any that an order of spins or orbitals brings, so the crystal may be unstable against one.", "The lowest orders that were compared lie within 1 meV per magnetic atom of each other, so in this method the crystal would order only below about 10 K, if at all, unless other pairs of spins couple more strongly.", "The strongest bonds, judged by their lengths, form separate CoO₆H₁₂, C₅H₈N₃, SO₄ and H₂O groups, and the shortest contact between those is H–O at 1.69 Å. Between atoms other than H it is O–O at 2.69 Å.", "The formation energy is relative to N₂ molecules, H₂ molecules, Co's fitted energy, graphite, O₂'s fitted energy and orthorhombic S₈.", "The magnetic order is undecided, since the lowest states are too close to rank with confidence.", "Occupations of the d shells' natural orbitals, out of 1 for each spin, with U = 2.3 eV on Co: Co, majority 1.00 × 5 and minority 1.00, 0.99, 0.10 × 2, 0.03.", "The electrons with a U may settle in several states, and this is the lowest that a search found in this cell.", "The band gap is direct, at the zone-boundary point k = (0.5, 0, 0.5). Both edges of the gap belong to the minority spin. The conduction bands are as low at the zone-boundary point k = (0.5, 0, 0), to within 0.01 eV. Here k is in the reciprocal axes of the conventional cell."]}, "run_times": {"relaxation_and_ground_state": ["The learned potential PET-OMat, first guess at the structure, which DFT may not use (67 atoms): 29 s on 4 vCPUs (AMD EPYC).", "r²SCAN+U+rVV10 single point, 23 runs: from 8 s (67 atoms, 18 k-points, spin-polarised, light settings) to 44 s (67 atoms, 18 k-points, spin-polarised) on 16 vCPUs, summing to 7.2 min.", "r²SCAN+U+rVV10 search for the lowest filling of the orbitals, 3 runs (67 atoms, 6 k-points, spin-polarised, light settings): 28 to 61 s each on 16 vCPUs, summing to 2.0 min.", "r²SCAN+U+rVV10 relaxation, 6 runs (spin-polarised): from 24 s (67 atoms, 12 k-points, 10 steps) to 95 s (67 atoms, 80 k-points, 2 steps) on 16 vCPUs, summing to 5.8 min.", "r²SCAN+U+rVV10 single point with band energies, 2 runs (67 atoms, 80 k-points, spin-polarised): 91 s (bands at 77 k-points) and 2.7 min (bands at 86 k-points) on 16 vCPUs.", "Together these used 5.2 vCPU-hours."]}}